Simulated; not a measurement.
{"formula": "Pt2IrTe6", "space_group": "P-31m", "property": "optical response and colour of a metal", "method": {"name": "r²SCAN+rVV10", "program": "dft", "known_error": "In our tests on 21 metals, its reflectance near 633 nm missed the measured one by 4 percentage points in the median, but by 19 to 28 in copper, TiN and AuAl₂, and in an earlier test by 38 in VN."}, "notes": ["The spectrum is that of independent particles, without local fields or spin–orbit coupling. The free electrons' damping isn't calculated, but taken as 0.1 eV. The transitions between bands are smeared by 0.1 eV, and their lifetimes, which would smooth peaks and dips, are left out.", "A reflectance is a flat surface's at normal incidence, and the colour is that of its mirror reflection in daylight. They and ε are means over polarisations. The film is free-standing and has that mean ε, and the sunlight is AM1.5G. The sphere is far smaller than the wavelength, and a value for a range is a mean over photon energy.", "Local fields would change ε most for light polarised perpendicular to its layers.", "The lowest plasmon is taken as the first energy at which ε₁ rises through zero with an ε₂ under 2, or under 5 if that zero is sharp. The strongest peak of energy loss can lie far higher. Over 8 eV ε₁ often grazes zero, so the plasmon can be many eV wide, and another zero could have counted. Its energy hasn't been tested against measurement."], "values": {"unscreened_plasma_energy_of_free_electrons_eV": 3.99, "least_unscreened_plasma_energy_over_polarisations_eV": 3.15, "polarisation_of_plasmon_and_onset": "across c", "lowest_plasmon_eV": 19.27, "interband_onset_eV": null, "reflectance_percent": {"450 nm": 55, "550 nm": 56, "633 nm": 54, "650 nm": 54}, "permittivity_at_633_nm": {"ε1": 2.1, "ε2": 22}, "interband_ε2": {"0.5 eV": 8.5, "0.75 eV": 31, "1 eV": 35, "1.25 eV": 31, "1.5 eV": 26, "2 eV": 21, "3 eV": 15, "5 eV": 6.9}, "colour_CIELAB": {"L*": 79, "a*": -1, "b*": 0, "C*": 2}, "sunlight_absorbed_by_an_opaque_piece_percent": 44, "daylight_through_a_10_nm_film_percent": 20, "width_of_hyperbolic_range_eV": 0.0, "absorption_of_a_small_sphere_in_water_um2_per_um3": {"400 to 700 nm": 13, "700 to 1350 nm": 4.4}, "mean_interband_ε2_from_800_to_2500_nm": 29}, "structure": {"cell": {"a": 6.959, "c": 5.299}, "sites": [["Pt", "2c", "1/3", "2/3", 0], ["Ir", "1a", 0, 0, 0], ["Te", "6k", 0.3285, 0, 0.2544]], "relaxed_in": "r²SCAN+rVV10", "starting_structure": "a guess, made by putting other elements into another crystal's structure, and relaxing or resizing it with learned potentials"}, "ground_state": {"method": "r²SCAN+rVV10", "program": "dft", "energy_above_hull_meV_per_atom": 0, "magnetic_order": "none"}, "notes_on_the_results": {"notes": ["The free electrons' plasma energy is 3.99 eV (4.4 across c and 3.1 along c). The plasmon is given for light polarised across c, where the crystal conducts best. That polarisation's ε₁ first rises through zero at 0.58 eV, but with an ε₂ of 27 that is too damped to count as a plasmon. The lowest zero that is sharp, or has little loss, is the plasmon at 19.27 eV.", "Up to 8 eV, the mean ε₂ of the transitions between bands has a local peak of 35 at 1.0 eV. For light polarised across c, the ε₂ of the transitions between bands is already over 1 at 0.3 eV, the lowest energy that is looked at, so no onset is given. A clear window, in which it stays under 1 just above the plasmon, is looked for only where the plasmon lies under 5 eV.", "At 633 nm, by axis, ε is −0.24 + 23i across c and 6.9 + 19i along c. Depending on the polarisation, it reflects 56% across c and 49% along c, a contrast of 7 points.", "The absorption of a small sphere of it in water has no strong, clear peak between 0.5 and 5 eV, but rises to 70 μm² per μm³ by 5 eV. The sphere's plasmon needs ε₁ near −3.5 and a small ε₂.", "From 2.14 eV to 2.98 eV, ε₁ is negative for one polarisation and positive for another, and that is the widest of several such stretches. But to count as hyperbolic it has to be larger in size than ε₂ in both, and no such range is 0.05 eV wide. Within that stretch it comes nearest at 2.43 eV, where ε is −3.9 + 21i across c and 3.8 + 20i along c."]}, "run_times": {"this_property": ["r²SCAN+rVV10 single point with independent-particle optics (9 atoms, 324 k-points, 152 bands, k·p interpolation between the k-points): 2.0 min on 4 vCPUs (AMD EPYC)."]}}